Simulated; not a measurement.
{"formula": "RbCdGeP2", "space_group": "P-1", "property": "orbital make-up of the electronic states", "method": {"name": "r²SCAN+rVV10, with Löwdin's projections of the states", "program": "our DFT code", "known_error": "In our tests on 61 crystals, our DFT code and VASP agreed within 0.05 eV on a centre and 1 point on a share nine times in ten, but another choice of orbitals often changes a share by 10 to 60% of itself, and typically moves a centre by 0.1 eV, or by 0.3 for an early metal's d and 0.7 for a metal's p."}, "notes": ["Our DFT code projects the states on free atoms' orbitals, made orthogonal by Löwdin's method, and our own script averages over energy, so counts and shares are approximate.", "A shell's centre is the mean energy of the middle 80% of its filled states, over all its element's atoms, and its marks are the means around their 10% and 90% points. Its count includes its share of the bonds, so a formally empty shell has one too.", "In our tests against measurement (in arXiv:1505.05245 and arXiv:2007.11150), r²SCAN put the d states of Zn and Cd 1.6 to 3.2 eV too high.", "Energies are from the valence-band top, and states are counted down to −17 eV. A shell may have gaps between its marks, so its centre is a mean and needn't be a level. Weight in a distant band can pull a mark far out, and the centre too.", "The shares of the highest filled and the lowest empty state are means over any states that are degenerate with them. Those within 0.3 eV can differ, since a flatter band nearby can outweigh that state.", "These states are calculated without spin–orbit coupling, which would split Rb 4p.", "The remaining notes are on the crystal's structure and ground state.", "The gap in r²SCAN+rVV10 is typically 20 to 30% too narrow, by our tests."], "caution": "Some of these results are doubtful; see the notes after them.", "values": {"filled_shells": {"Rb 4p": {"electrons_per_atom": 6.0, "centre_eV": -11.46, "lower_mark_eV": -11.8, "upper_mark_eV": -11.1}, "Cd 4d": {"electrons_per_atom": 10.0, "centre_eV": -8.54, "lower_mark_eV": -9.2, "upper_mark_eV": -8.0}, "Ge 4s": {"electrons_per_atom": 1.3, "centre_eV": -9.14, "lower_mark_eV": -12.8, "upper_mark_eV": -4.6}, "Ge 4p": {"electrons_per_atom": 2.5, "centre_eV": null, "lower_mark_eV": null, "upper_mark_eV": -1.3}, "P 3p": {"electrons_per_atom": 4.1, "centre_eV": -2.17, "lower_mark_eV": -5.9, "upper_mark_eV": -0.6}}, "shares_within_0.3_eV_of_the_valence_band_top_percent": {"P 3p": 83, "Ge 4p": 6, "Cd 4d": 2, "Ge 4s": 2, "the rest": 6}, "shares_within_0.3_eV_of_the_conduction_band_bottom_percent": {"P 3p": 27, "Ge 4p": 14, "Ge 4s": 6, "Cd 4d": 1, "the rest": 52}, "shares_of_the_highest_filled_state_percent": {"P 3p": 87, "Ge 4p": 3, "Cd 4d": 3, "Ge 4s": 2, "the rest": 5}, "shares_of_the_lowest_empty_state_percent": {"P 3p": 19, "Ge 4p": 10, "Ge 4s": 4, "Cd 4d": 1, "the rest": 67}}, "structure": {"cell": {"a": 8.13, "b": 8.309, "c": 8.505, "alpha": 70.54, "beta": 75.58, "gamma": 73.44}, "sites": [["Rb", "2i", 0.0473, 0.2335, 0.1798], ["Rb", "2i", 0.0575, 0.1957, 0.6909], ["Cd", "2i", 0.4664, 0.8183, 0.6697], ["Cd", "2i", 0.4939, 0.8997, 0.1908], ["Ge", "2i", 0.3438, 0.5509, 0.5257], ["Ge", "2i", 0.457, 0.5883, 0.1001], ["P", "2i", 0.2687, 0.4479, 0.3308], ["P", "2i", 0.2683, 0.8591, 0.4639], ["P", "2i", 0.287, 0.4056, 0.8144], ["P", "2i", 0.3102, 0.8695, 0.9637]], "relaxed_in": "r²SCAN+rVV10", "starting_structure": "a guess, made by putting other elements into another crystal's structure, and relaxing or resizing it with learned potentials"}, "ground_state": {"method": "r²SCAN+rVV10", "program": "our DFT code", "energy_above_hull_meV_per_atom": 0, "magnetic_order": "none"}, "notes_on_the_results": {"notes": ["Part of Ge 4p lies far down, among the s bands, which pull its lower mark down to −10.8 eV, and can pull its centre too, which comes out at −4.67 eV, so neither is given as a value.", "The highest energy at which Rb 4p holds most of the states is −11.18 eV, with no empty range between that and the next filled states.", "The rest of the states lies in shells that aren't named, such as most elements' outer s, or in no orbital, as between the atoms. At the conduction-band bottom it is so large that the named shells are a poor description. Most metals' empty p shells aren't projected on, so their neighbours' counts and shares take in part of that weight."]}, "run_times": {"this_property": ["Our DFT code, r²SCAN+rVV10 single point with density of states (20 atoms, 4×4×4 k-mesh, 448-point k-mesh for the density of states): 4.0 min on 16 vCPUs (Intel Xeon)."]}}